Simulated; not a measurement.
{"fragment": "AlI4", "formula": "AlI4", "face": "γ-TiAl(110)", "about": "Part of a network of reactions for the thermal atomic layer deposition of TiAl on itself. The slab was cut from the crystal at rev-vdW-DF2's lattice (a = 2.808, c = 4.064 Å), and is 8.4 Å thick, with its lowest 57% of atoms held and Al outermost. Its indices are those of the usual four-atom cell, whose a is √2 times that one. In rev-vdW-DF2 it had the lowest surface energy, by only 1 to 3%, of 8 endings of 5 low-index faces that aren't polar, each in its smallest cell, at chemical potentials midway between those of the film's equilibria with its two neighbouring solids. In rev-vdW-DF2's tests of this slab with Cl, CO and an adatom, a finer k-mesh than the energies' moved an energy of adsorption by up to 0.02 eV (1.3%), a wider cell (where the site was the same) by 0.02 eV (1.4%), and more held layers by 0.09 eV (6.0%), where the percentages are of those energies' mean size. The film is taken to be this form of the crystal, though it may grow in another, or be amorphous. The clean slab has no moment in rev-vdW-DF2, but r²SCAN+rVV10 has a magnetic state that is 5 meV an atom lower, which isn't used.", "method": "Plane-wave PAW DFT. rev-vdW-DF2 made the structures and vibrations, from starts that learned potentials proposed, and r²SCAN+rVV10, optB88-vdW and RPBE are single points on those structures. optB88-vdW is close kin to rev-vdW-DF2, so their agreement shows little, and RPBE has no dispersion, so it binds large fragments too weakly. A star marks what is adsorbed. Each fragment is alone in its cell on a clean face, where a film that grows is crowded and rough. Energies are electronic, with no zero-point energy unless they say so. The slab is Al48Ti36, with its lowest 48 atoms held, in a cell of 1.37 nm² by 27.5 Å, with a dipole correction. Its k-mesh is 2×2 shifted for structures and 3×3 for energies, which are extrapolated from a Gaussian smearing of 0.2 eV. Each energy had a search for lower electronic states. rev-vdW-DF2's also tested for a magnet, and the other methods have spin only where it found one. Free molecules and solids were relaxed in rev-vdW-DF2 too, in cells and meshes of their own, and each method has one cutoff for them and the slab. Atoms count as bonded within 1.22 times the sum of their covalent radii plus 0.1 Å, and hollows of different stacking aren't told apart. Wavenumbers are with the slab held still, so by the reduced mass the stretch of a bond to one of its atoms is too low, by up to about half where that atom is much the lighter.", "search": "The learned potential PET-MAD relaxed 112 starts, which were made by docking it at random sites. It then tried 96 changes to the lowest. Another learned potential relaxed 144 more starts. DFT relaxed 2 of the proposed structures.", "known_errors": ["Against 9 binding energies of H, O and small molecules on Ru, Rh and Ir, derived from measurements, the mean absolute error was 0.33 eV (29% of the mean size) in rev-vdW-DF2, 0.49 (43%) in r²SCAN+rVV10, 0.33 (29%) in optB88-vdW and 0.29 (25%) in RPBE. In rev-vdW-DF2, all of them were too strong. RPBE's error is mostly that of NH₃ and two alkanes, which it binds too weakly or not at all. In rev-vdW-DF2, 7 differences between them of over 0.2 eV (0.61 on average) were 25% off, and 100% had the right sign. So rev-vdW-DF2 missed our pass mark (0.2 eV and 25%, with differences under 50% off and 85% right in sign). Trends between faces are barely tested. No measured case had a halogen, a precursor or a large ligand, or was on Mo or a compound.", "In all 26 whole reactions that were checked against tabulated enthalpies (of metal halides, carbonyls and RuO₄), all four methods put the way from the gaseous precursor to the film too far uphill, by a mean 1.6 to 1.9 eV a molecule (47% to 57% of the mean size). Their spread doesn't show this error, and how it's shared among the steps is unknown.", "A random 75 early fragments were searched again, about three times as hard and from another seed. In rev-vdW-DF2 that found a state over 0.1 eV lower (3% of a mean formation energy) in 6 of them, by at most 0.8 eV. The larger ones among them had had about 50 to 65 starts on PET-MAD, where later ones have 112."], "first_starts_that_became_something_else_on_PET-MAD": {"AlI2* + 2 I*": 43, "AlI3* + I*": 33, "AlI* + 3 I*": 1}, "formation_energy_eV": {"reaction": "Al(solid) + 4 HI(g) → AlI4* + 2 H2(g)", "rev-vdW-DF2": -5.92, "r²SCAN+rVV10": -6.09, "optB88-vdW": -6.1, "RPBE": -4.08, "range": "2.02 eV, 36% of their mean size (0.18 eV without RPBE)", "signs": "agree"}, "in_rev-vdW-DF2": {"bonded": "Al to 2 Al and 2 Ti; I to 1 Al (×2); I to 2 Al and 2 Ti (×2)", "bonds_to_the_slab_Å": {"Al1–Al(s)": [2.73, 2.73], "Al1–Ti(s)": [2.87, 2.87], "I2–Al(s)": [2.98], "I3–Al(s)": [2.87, 2.88], "I3–Ti(s)": [3.15, 3.18], "I4–Al(s)": [3.0], "I5–Al(s)": [2.85, 2.9], "I5–Ti(s)": [3.15, 3.18]}, "own_bonds_Å": {"Al1–I2": 2.69, "Al1–I3": 2.98, "Al1–I4": 2.68, "Al1–I5": 2.99}, "bader_charge_e": -1.94, "bader_charges_e": {"Al1": 0.83, "I2": -0.69, "I3": -0.69, "I4": -0.69, "I5": -0.69}, "work_function_eV": {"clean": 4.29, "with_it": 4.33}, "d_band_centre_of_the_bonded_atoms_when_clean_eV": 1.13, "largest_move_of_a_slab_atom_Å": 0.37, "wavenumbers_cm-1": "31 32 36 47 55 60 61 69 78 79 84 97 154 268 297", "poses_and_their_eV_above_it_on_the_structures_mesh": [["Al to 2 Al and 2 Ti; I to 1 Al (×2); I to 2 Al and 2 Ti (×2)", 0.0], ["I to 1 Al (×3)", 0.3]], "structure_Å": "Al1 0.00 0.00 1.48; I2 -2.14 0.00 3.11; I3 0.00 -2.97 1.67; I4 2.13 0.02 3.11; I5 -0.03 2.98 1.67; Ti(s) 0.00 -1.34 -1.06; Ti(s) -0.01 1.34 -1.06; Al(s) -2.38 0.01 0.13; Al(s) 2.38 -0.01 0.12; Ti(s) -0.03 -4.15 -1.25; Al(s) 2.33 -2.82 0.00; Al(s) -2.33 -2.79 0.00; Ti(s) 0.03 4.15 -1.25; Al(s) -2.33 2.82 0.01; Al(s) 2.32 2.78 -0.01"}, "run_times": ["a search for a fragment's poses with the learned potential PET-MAD (89 atoms): 613 s on 16 vCPUs (AMD EPYC).", "relaxations with a learned potential, and not DFT (89 atoms): 14 s on one shared H100.", "rev-vdW-DF2 relaxation of a slab, 3 runs (84 to 89 atoms): 24 to 87 s each on 16 vCPUs (AMD EPYC, Intel Xeon).", "rev-vdW-DF2 single point on a slab, with a search for lower electronic states, 3 runs (84 to 89 atoms): 22 to 316 s each on 16 vCPUs (AMD EPYC).", "r²SCAN+rVV10 single point on a slab, with a search for lower electronic states, 2 runs (84 to 89 atoms): 122 to 166 s each on 16 vCPUs (AMD EPYC).", "optB88-vdW single point on a slab, with a search for lower electronic states, 2 runs (84 to 89 atoms): 37 to 62 s each on 16 vCPUs (AMD EPYC).", "RPBE single point on a slab, with a search for lower electronic states, 2 runs (84 to 89 atoms): 27 to 39 s each on 16 vCPUs (AMD EPYC).", "rev-vdW-DF2 force constants of an adsorbate by finite differences in the DFT code (89 atoms): 1,064 s on 16 vCPUs (Intel Xeon)."]}